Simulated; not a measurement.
{"formula": "Ag2FeScO4", "space_group": "P-3m1", "property": "Bader charges", "method": {"name": "r²SCAN+U (U = 2.5 eV on Fe), with Bader's analysis of the density", "program": "our DFT code", "known_error": "In our tests on over 100 crystals, our DFT code's and VASP's mean charges of an element differed by 0.01 e in the median, and by about 0.3 e at most, in perchlorates, where our DFT code's match a calculation with all the electrons."}, "notes": ["Sites are numbered by element in the order of the structure's list, and are given only where an element's atoms differ by 0.05 e or more.", "A Bader charge is not an oxidation state: in a salt it's usually smaller, and in an alloy it also counts how the atoms share the space.", "Our own script averages the atoms' charges, and gives any maximum of the density on a bond between two like atoms of a non-metal or metalloid to those atoms.", "The remaining notes are on the crystal's structure and ground state.", "In our tests on oxides, the gap in r²SCAN with a U missed measured ones by 0.5 eV on average, and was about as often too wide as too narrow.", "r²SCAN+U can choose the wrong magnetic order, or give one to a crystal that really has none."], "caution": "The crystal's structure or ground state is in some doubt; see the notes after the results.", "structure": {"cell": {"a": 3.129, "c": 12.405}, "sites": [["Ag", "2d", "1/3", "2/3", 0.2472], ["Fe", "1a", 0, 0, 0], ["Sc", "1b", 0, 0, 0.5], ["O", "2d", "1/3", "2/3", 0.0793], ["O", "2d", "1/3", "2/3", 0.4149]], "relaxed_in": "r²SCAN+U (U = 2.5 eV on Fe)", "starting_structure": "a calculated one from the Open Quantum Materials Database"}, "values": {"mean_charges_e": {"Ag": 0.53, "Fe": 1.92, "Sc": 2.07, "O": -1.26}, "charges_of_unlike_sites_e": {"O1": -1.22, "O2": -1.3}, "mean_basin_volumes_Å3": {"Ag": 19.3, "Fe": 8.0, "Sc": 8.1, "O": 12.6}}, "ground_state": {"method": "r²SCAN+U", "program": "our DFT code", "energy_above_hull_meV_per_atom": 13, "magnetic_order": "antiferromagnetic"}, "notes_on_the_results": {"notes": ["The remaining notes are on the crystal's structure and ground state.", "In its magnetic order, a distortion shifts atoms by up to 0.01 Å, which is averaged out in the structure that is given."]}, "run_times": {"this_property": ["Our DFT code, r²SCAN+U single point with Bader charges (32 atoms, 144 k-points, spin-polarised): 63 s on 16 vCPUs (AMD EPYC)."]}}